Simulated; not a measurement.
{"formula": "KIn2Sn2Cl7", "space_group": "Imm2", "property": "electric field gradients and quadrupole couplings", "method": {"name": "r²SCAN+rVV10", "program": "dft", "known_error": "In our tests on 74 crystals, 83 quadrupole couplings of various elements lay typically 10% from the measured ones, and within 25% four times in five, though small ones can be far off."}, "notes": ["The gradients are for atoms at rest. Vzz is the tensor's principal value of largest size. A coupling is the size of eQVzz/h, for the isotope's tabulated quadrupole moment Q (Stone, IAEA, INDC(NDS)-0833, 2021). A site's number counts its element's sites in the structure's order.", "Spin–orbit coupling is left out, which can move the gradients at and beside In and Sn. In our tests it moved some heavy elements' by next to nothing, and Bi's in Bi₂Se₃ by over half.", "The remaining notes are on the crystal's structure and ground state.", "The gap of a halide in r²SCAN+rVV10 is typically 25 to 35% too narrow, by our tests.", "With spin–orbit coupling a gap in r²SCAN+rVV10 is usually too narrow, so it needn't be nearer the real one than the gap without."], "values": {"sites": {"K": {"Vzz_1e21_V_per_m2": -0.77, "asymmetry": 0.32, "isotope": "39K", "quadrupole_coupling_size_MHz": 1.13, "highest_NQR_line_MHz": 0.572}, "In": {"Vzz_1e21_V_per_m2": -6.66, "asymmetry": 0.22, "isotope": "115In", "quadrupole_coupling_size_MHz": 124, "highest_NQR_line_MHz": 20.6}, "Sn": {"Vzz_1e21_V_per_m2": -11.0, "asymmetry": 0.53}, "Cl1": {"Vzz_1e21_V_per_m2": 12.5, "asymmetry": 0.11, "Vzz_axis": "along b", "isotope": "35Cl", "quadrupole_coupling_size_MHz": 24.6, "highest_NQR_line_MHz": 12.3}, "Cl2": {"Vzz_1e21_V_per_m2": 10.9, "asymmetry": 0.18, "Vzz_axis": "along a (towards a neighbouring Sn)", "isotope": "35Cl", "quadrupole_coupling_size_MHz": 21.6, "highest_NQR_line_MHz": 10.8}, "Cl3": {"Vzz_1e21_V_per_m2": 1.08, "asymmetry": 0.53, "Vzz_axis": "at 13° to its shortest bond (to In)", "isotope": "35Cl", "quadrupole_coupling_size_MHz": 2.14, "highest_NQR_line_MHz": 1.12}, "Cl4": {"Vzz_1e21_V_per_m2": 10.6, "asymmetry": 0.08, "Vzz_axis": "towards a neighbouring Sn", "isotope": "35Cl", "quadrupole_coupling_size_MHz": 21.0, "highest_NQR_line_MHz": 10.5}}}, "structure": {"cell": {"a": 5.469, "b": 23.235, "c": 6.128}, "sites": [["K", "2a", 0, 0, 0], ["In", "4d", 0, 0.2908, 0.5311], ["Sn", "4d", 0, 0.3891, 0.93], ["Cl", "2b", 0, 0.5, 0.8115], ["Cl", "4d", 0, 0.1034, 0.4052], ["Cl", "4d", 0, 0.2651, 0.082], ["Cl", "4d", 0, 0.4168, 0.3312]], "relaxed_in": "r²SCAN+rVV10", "starting_structure": "a calculated one from the Alexandria database"}, "ground_state": {"method": "r²SCAN+rVV10", "program": "dft", "energy_above_hull_meV_per_atom": 114, "magnetic_order": "none"}, "notes_on_the_results": {"notes": ["By Löwdin's projections, Cl1's p orbital along the axis of Vzz holds 1.65 electrons, and the two across it 1.92 each on average; Cl2's p orbital along the axis of Vzz holds 1.67 electrons, and the two across it 1.93 each on average; Cl4's p orbital along the axis of Vzz holds 1.68 electrons, and the two across it 1.91 each on average. These counts move charge from anions to cations, so they compare only between sites with like neighbours, and to about 0.03 electron. In our tests such counts followed large changes of a gradient, but not always those of about 10%."]}, "run_times": {"this_property": ["r²SCAN+rVV10 single point with electric field gradients (12 atoms, 144 k-points): 11 s on 16 vCPUs (AMD EPYC).", "r²SCAN+rVV10 single point (12 atoms, 144 k-points): 18 s on 16 vCPUs (Intel Xeon).", "Together these used 7.7 vCPU-minutes."]}}